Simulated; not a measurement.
{"formula": "Hf4AlBi2", "space_group": "I4/mcm", "property": "electric field gradients and quadrupole couplings", "method": {"name": "r²SCAN", "program": "dft", "known_error": "In our tests on 74 crystals, none a known magnet or with a U, 83 quadrupole couplings lay typically 10% from the measured ones, but small ones can be far off, and in four salts with nearly degenerate d orbitals Fe's Mössbauer splittings were mostly 1.6 to 3 times too large."}, "notes": ["The gradients are for atoms at rest. Vzz is the tensor's principal value of largest size. A coupling is the size of eQVzz/h, for the isotope's tabulated quadrupole moment Q (Stone, IAEA, INDC(NDS)-0833, 2021, and for Bi arXiv:2503.19488). The gradients are calculated with harder PAW data than usual, which can change the gradients at elements other than Bi by about a tenth.", "Spin–orbit coupling is left out, which can move the gradients at and beside Hf and Bi. In our tests it moved some heavy elements' by next to nothing, and Bi's in Bi₂Se₃ by over half.", "The gradients are those of the magnetic state, whose order, uneven filling of the orbitals or slight distortion can give a site a gradient or an asymmetry that the structure's symmetry forbids. Where it makes a site's atoms differ, the largest is given. An NQR line leaves out the hyperfine field of that order, which would split it."], "caution": "Some of these results are doubtful; see the notes after them.", "structure": {"cell": {"a": 11.053, "c": 5.315}, "sites": [["Hf", "16k", 0.0856, 0.2056, 0], ["Al", "4a", 0, 0, 0.25], ["Bi", "8h", 0.1391, 0.6391, 0]], "relaxed_in": "r²SCAN", "starting_structure": "a guess, made by putting other elements into another crystal's structure, and relaxing or resizing it with learned potentials"}, "values": {"sites": {"Hf": {"Vzz_1e21_V_per_m2": 9.47, "asymmetry": 0.25, "isotope": "177Hf", "quadrupole_coupling_size_MHz": 772, "highest_NQR_line_MHz": 164}, "Al": {"Vzz_1e21_V_per_m2": 1.35, "asymmetry": 0.0, "isotope": "27Al", "quadrupole_coupling_size_MHz": 4.78, "highest_NQR_line_MHz": 1.43}, "Bi": {"Vzz_1e21_V_per_m2": 14.7, "asymmetry": 0.78, "Vzz_axis": "along c", "isotope": "209Bi", "quadrupole_coupling_size_MHz": 150, "highest_NQR_line_MHz": 23.7}}}, "ground_state": {"method": "r²SCAN", "program": "dft", "energy_above_hull_meV_per_atom": 12, "magnetic_order": "ferromagnetic", "kind_of_order_is_decided_in_this_method": false}, "notes_on_the_results": {"notes": ["By Löwdin's projections, Bi's p orbital along the axis of Vzz holds 1.19 electrons, and the two across it 1.20 each on average. These counts move charge from anions to cations, so they compare only between sites with like neighbours, and to about 0.03 electron. In our tests an imbalance of under 0.2 electron followed the gradient poorly.", "At Hf and Al, a coarser mesh of k-points may change the gradient by up to a quarter, or by 0.04 × 10²¹ V/m² where it is small.", "The remaining notes are on the crystal's structure and ground state.", "The magnetic order is undecided, since the lowest states are too close to rank with confidence. DFT often gives a metal weak moments that the real one lacks, so this one's may not be real."]}, "run_times": {"this_property": ["r²SCAN single point with electric field gradients, 2 runs (14 atoms, spin-polarised, 800 eV cutoff): 2.5 min (320 k-points) and 3.8 min (648 k-points) on 16 vCPUs (AMD EPYC).", "r²SCAN single point (14 atoms, 320 k-points, spin-polarised): 95 s on 16 vCPUs (AMD EPYC).", "Together these used 2.1 vCPU-hours."]}}